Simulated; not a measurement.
{"material": "amorphous SiO₂/largely crystalline HfO₂ with an oxide layer of 75% Tl and 25% Al", "family": "dipole layers between amorphous silica and largely crystalline hafnia", "design": {"dopant": "Al", "codopant": "Tl", "share": 75}, "added_cations_1e14_per_cm2": {"Al": 1.81, "Tl": 5.44}, "method": "Learned potentials made this structure. NEP89 quenched the two films, and PET-MAD relaxed them, and then, with every mass set to 25 u, melted the middle of the stack at 5000 K, held it at 3200 K for 4.5 ps, cooled it to 1400 K in 9 ps and then to 100 K, and relaxed it. r²SCAN at 500 eV (PAW, Γ point, dipole correction) then relaxed it for up to 12 steps, towards 0.12 eV/Å. Atoms tagged 0 stayed where the potentials put them, and those tagged 2 moved as one body. The undoped stacks' and crystalline oxides' values were calculated beforehand in the DFT code, with the same PAW files. A threshold shift is the vacuum step of a blank, which is the same stack with a layer of HfO₂, less this stack's.", "check_against_measurements": "This method missed its check: for six elements, differences between mean shifts were 0.32 V off, where 0.25 was allowed and predicting no change gives 0.44. That supports a large change's direction, and not its size. The other quantities are unchecked. Measured with Al alone, in other stacks: +40 mV for each 10¹⁴/cm² (Suarez-Segovia et al., IEEE Electron Device Letters), and +0.12 V for 0.56 nm of its oxide (Zheng et al., IEEE Transactions on Electron Devices, 2022). No measured shift was compared for Tl.", "limits": "There is no silicon channel, gate metal or fixed charge, and the layer was put at the interface by hand. The potentials have no explicit long-range electrostatics. PET-MAD's energies favour large dipoles more than r²SCAN's do, so it probably exaggerates differences between layers. The slab's free faces can set its gap. The melt's height is fixed by an assumed volume for each oxide, which the added thickness mostly repeats.", "note": "This is one small glass. Its step scatters from glass to glass by 0.6 to 1.2 V, depending on the layer, so only the mean of many is a prediction. A state's shares are as the DFT code divides it among the atoms, and another division would give other shares.", "zero_of_the_shifts": "The blank only adds HfO₂ to HfO₂, which should shift nothing, yet its vacuum step lies 0.26 ± 0.05 V from that of the stack with no layer, for an unknown cause. So the zero of these shifts is unsure by about that much, and those from the blank were mostly more negative than the measured ones.", "threshold_shift_of_all_cells_V": {"mean": -1.077, "standard_error": 0.091, "cells": 123, "mean_from_the_stack_with_no_layer": -0.815}, "r2SCAN": {"vacuum_step_hafnia_less_silica_eV": -0.939, "slab_gap_eV": 2.997, "highest_filled_state_shares": {"Si": 0.02, "O": 0.58, "Hf": 0.01, "Tl": 0.38, "Al": 0.0}, "lowest_empty_state_shares": {"Si": 0.01, "O": 0.3, "Hf": 0.12, "Tl": 0.57, "Al": 0.0}, "threshold_shift_V": -1.153, "largest_force_left_eV_per_angstrom": 0.081, "dopants": {"Al": {"effective_coordination_number": 3.96, "oxygen_bond_angstrom": 1.772, "share_of_its_oxygens_on_Si": 0.29, "share_of_its_oxygens_on_Hf": 0.71}, "Tl": {"effective_coordination_number": 2.87, "oxygen_bond_angstrom": 2.599, "share_of_its_oxygens_on_Si": 0.56, "share_of_its_oxygens_on_Hf": 0.5}}, "Si_O_Si_bridges": 45, "oxygens_on_one_Si": 6, "O_O_bonds": 0}, "structure_from_the_learned_potentials": {"cell_angstrom": [10.5, 10.5, 29.0], "elements": "Si O Si Si Si O O O O Si O O Si O O O O O Si O O Si O O Si Si O Si O Si O O O O Si O O Si O Si O O O Si Si O Si Si Si O Si O O O Si O O O O O O O O Si O O O O O Si O O O Hf Hf Hf Hf Hf Hf O Hf O Hf O O O O O Hf Hf O O O O Hf O O O Hf O O O O O Hf O O O O Hf Hf Hf Hf O O O O O O O O Hf O Hf O O O Hf O O O O Hf O O O O Hf O Hf O O Hf O O Tl O O Tl Al Tl Tl O Al Tl Tl O O", "tags": "11110110001110111110001100100110001001000111100100111100011001000011011112122121111121212221122221111212121121221211221111211221112211222222122211111111111111", "positions_angstrom": [[9.465, 8.494, 12.092], [9.877, 10.098, 11.898], [5.417, 8.991, 11.187], [2.296, 7.362, 9.604], [8.864, 7.868, 6.442], [10.267, 2.233, 11.949], [1.509, 6.072, 10.288], [5.533, 2.681, 6.78], [7.373, 4.471, 6.14], [2.384, 2.802, 8.995], [4.406, 7.17, 14.612], [9.296, 4.072, 10.348], [5.651, 4.335, 11.817], [10.433, 10.126, 8.67], [4.325, 9.847, 10.326], [8.885, 1.177, 9.931], [8.854, 8.095, 10.643], [3.298, 1.711, 9.818], [7.784, 7.582, 9.52], [9.747, 3.645, 5.491], [7.304, 3.575, 8.584], [9.928, 2.061, 5.871], [4.697, 5.189, 12.854], [8.613, 8.481, 13.48], [4.35, 5.27, 8.9], [6.373, 3.944, 7.29], [2.253, 8.412, 10.772], [0.784, 9.171, 7.658], [3.167, 4.187, 8.78], [1.222, 6.258, 11.873], [0.139, 7.393, 12.351], [6.188, 0.344, 5.761], [8.029, 0.079, 7.606], [1.421, 7.861, 8.344], [0.132, 3.589, 11.082], [2.064, 2.247, 7.532], [4.922, 0.519, 8.113], [6.276, 1.33, 11.809], [10.311, 8.581, 6.521], [8.949, 4.845, 6.272], [3.718, 6.763, 8.979], [2.494, 6.498, 12.845], [5.932, 10.238, 12.196], [8.447, 4.622, 9.113], [4.602, 0.776, 9.624], [1.906, 10.106, 6.975], [2.13, 1.106, 6.399], [9.237, 1.047, 11.502], [5.07, 1.144, 6.613], [5.334, 5.141, 7.631], [4.102, 6.696, 13.113], [4.77, 7.813, 12.077], [5.977, 1.386, 10.219], [7.695, 5.975, 9.583], [7.746, 10.481, 6.0], [3.649, 1.097, 5.815], [9.071, 6.394, 5.767], [5.1, 4.753, 10.31], [7.165, 4.666, 12.119], [9.815, 1.931, 7.5], [0.899, 1.515, 5.4], [5.466, 2.676, 12.305], [9.45, 4.824, 7.829], [9.256, 0.728, 8.439], [8.181, 7.773, 7.927], [7.981, 8.925, 5.561], [0.603, 4.725, 12.166], [7.842, 1.432, 12.263], [8.751, 1.072, 5.283], [8.703, 9.06, 15.057], [6.44, 8.347, 10.078], [1.141, 3.077, 9.954], [1.827, 8.942, 19.901], [7.033, 9.102, 23.287], [5.251, 7.468, 18.517], [8.783, 6.518, 22.189], [5.281, 1.266, 22.186], [3.524, 4.771, 19.542], [5.281, 6.515, 22.19], [0.128, 6.13, 17.971], [7.03, 4.814, 19.549], [7.11, 0.796, 18.034], [8.781, 2.271, 18.434], [3.528, 6.197, 18.109], [1.78, 10.397, 23.657], [8.789, 6.269, 19.919], [0.036, 5.109, 21.709], [1.753, 6.238, 20.065], [0.032, 9.104, 23.288], [1.781, 6.516, 22.193], [0.029, 10.358, 21.704], [3.543, 0.902, 18.052], [1.804, 3.717, 19.722], [3.53, 10.353, 21.702], [0.032, 3.852, 23.29], [7.033, 2.379, 21.898], [1.78, 2.702, 23.714], [5.292, 6.23, 20.081], [8.747, 7.538, 18.237], [5.25, 3.72, 19.723], [0.112, 8.59, 18.084], [8.783, 7.953, 23.715], [1.402, 1.762, 16.192], [5.281, 10.394, 23.659], [7.008, 10.038, 19.607], [0.033, 7.635, 21.898], [8.784, 3.747, 19.884], [10.493, 3.341, 18.068], [8.78, 10.395, 23.663], [3.533, 10.119, 19.574], [8.783, 1.267, 22.188], [3.532, 9.102, 23.286], [0.042, 10.029, 19.6], [1.782, 7.956, 23.717], [8.782, 0.984, 20.05], [8.768, 8.956, 19.745], [7.034, 10.352, 21.703], [3.531, 7.628, 21.901], [5.237, 8.939, 19.914], [10.421, 0.767, 18.014], [6.925, 8.62, 18.069], [5.246, 2.216, 18.217], [0.031, 2.386, 21.895], [1.81, 2.2, 18.196], [3.524, 3.387, 17.857], [7.033, 7.629, 21.899], [8.779, 5.144, 23.66], [1.814, 7.483, 18.504], [1.743, 0.982, 19.953], [3.541, 8.663, 17.987], [5.282, 2.702, 23.712], [3.528, 5.101, 21.707], [0.034, 4.812, 19.546], [5.312, 0.988, 19.97], [7.029, 5.103, 21.704], [3.531, 2.379, 21.899], [5.28, 5.144, 23.662], [3.53, 3.851, 23.29], [8.783, 2.703, 23.716], [1.779, 1.268, 22.184], [6.919, 6.158, 18.016], [5.282, 7.954, 23.713], [7.032, 3.85, 23.288], [1.782, 5.145, 23.669], [8.768, 7.745, 16.057], [8.549, 3.85, 13.735], [5.64, 1.794, 16.186], [7.071, 3.352, 18.067], [6.477, 5.973, 15.277], [10.36, 0.912, 16.197], [3.517, 2.754, 15.006], [2.248, 10.137, 12.19], [8.77, 1.777, 16.262], [7.18, 0.945, 16.229], [0.177, 6.047, 15.474], [4.143, 9.586, 15.441], [7.371, 9.956, 15.338], [10.039, 9.982, 15.236]]}, "structure_after_r2SCAN": {"cell_angstrom": [10.5, 10.5, 29.0], "elements": "Si O Si Si Si O O O O Si O O Si O O O O O Si O O Si O O Si Si O Si O Si O O O O Si O O Si O Si O O O Si Si O Si Si Si O Si O O O Si O O O O O O O O Si O O O O O Si O O O Hf Hf Hf Hf Hf Hf O Hf O Hf O O O O O Hf Hf O O O O Hf O O O Hf O O O O O Hf O O O O Hf Hf Hf Hf O O O O O O O O Hf O Hf O O O Hf O O O O Hf O O O O Hf O Hf O O Hf O O Tl O O Tl Al Tl Tl O Al Tl Tl O O", "tags": "11110110001110111110001100100110001001000111100100111100011001000011011112122121111121212221122221111212121121221211221111211221112211222222122211111111111111", "positions_angstrom": [[9.447, 8.461, 11.948], [9.84, 10.08, 11.862], [5.425, 8.978, 11.208], [2.305, 7.375, 9.597], [8.864, 7.868, 6.442], [10.255, 2.214, 11.942], [1.528, 6.09, 10.284], [5.533, 2.681, 6.78], [7.373, 4.471, 6.14], [2.384, 2.802, 8.995], [4.431, 7.062, 14.614], [9.308, 4.057, 10.334], [5.635, 4.292, 11.776], [10.433, 10.126, 8.67], [4.357, 9.819, 10.296], [8.87, 1.18, 9.924], [9.004, 8.086, 10.447], [3.31, 1.704, 9.809], [7.803, 7.568, 9.501], [9.747, 3.645, 5.491], [7.304, 3.575, 8.584], [9.928, 2.061, 5.871], [4.651, 5.16, 12.764], [8.344, 8.329, 13.118], [4.35, 5.27, 8.9], [6.373, 3.944, 7.29], [2.258, 8.443, 10.749], [0.784, 9.171, 7.658], [3.167, 4.187, 8.78], [1.226, 6.264, 11.862], [0.132, 7.403, 12.314], [6.188, 0.344, 5.761], [8.029, 0.079, 7.606], [1.421, 7.861, 8.344], [0.131, 3.575, 11.084], [2.064, 2.247, 7.532], [4.922, 0.519, 8.113], [6.249, 1.32, 11.809], [10.311, 8.581, 6.521], [8.949, 4.845, 6.272], [3.718, 6.763, 8.979], [2.485, 6.516, 12.841], [5.885, 10.248, 12.2], [8.447, 4.618, 9.115], [4.618, 0.765, 9.625], [1.906, 10.106, 6.975], [2.13, 1.106, 6.399], [9.21, 1.038, 11.495], [5.07, 1.144, 6.613], [5.334, 5.141, 7.631], [4.101, 6.669, 13.102], [4.759, 7.797, 12.074], [5.994, 1.375, 10.212], [7.691, 5.965, 9.59], [7.746, 10.481, 6.0], [3.649, 1.097, 5.815], [9.071, 6.394, 5.767], [5.117, 4.73, 10.27], [7.158, 4.557, 12.068], [9.815, 1.931, 7.5], [0.899, 1.515, 5.4], [5.404, 2.646, 12.284], [9.45, 4.824, 7.829], [9.256, 0.728, 8.439], [8.181, 7.773, 7.927], [7.981, 8.925, 5.561], [0.618, 4.723, 12.14], [7.819, 1.412, 12.26], [8.751, 1.072, 5.283], [8.333, 8.871, 14.699], [6.507, 8.343, 10.146], [1.155, 3.054, 9.975], [1.399, 8.741, 19.451], [6.598, 8.884, 22.802], [4.811, 7.282, 18.009], [8.348, 6.3, 21.703], [4.846, 1.049, 21.701], [3.095, 4.583, 19.057], [4.846, 6.298, 21.704], [-0.33, 5.952, 17.549], [6.592, 4.608, 19.085], [6.7, 0.614, 17.558], [8.353, 2.087, 17.97], [3.075, 6.01, 17.63], [1.345, 10.179, 23.172], [8.348, 6.054, 19.47], [-0.399, 4.892, 21.224], [1.326, 6.023, 19.589], [-0.403, 8.887, 22.803], [1.346, 6.299, 21.708], [-0.406, 10.141, 21.219], [3.117, 0.706, 17.562], [1.384, 3.511, 19.233], [3.095, 10.136, 21.217], [-0.403, 3.635, 22.805], [6.598, 2.162, 21.413], [1.344, 2.485, 23.228], [4.85, 6.029, 19.575], [8.336, 7.343, 17.814], [4.814, 3.509, 19.245], [-0.307, 8.416, 17.624], [8.348, 7.736, 23.23], [0.983, 1.621, 15.719], [4.846, 10.177, 23.174], [6.577, 9.833, 19.126], [-0.402, 7.417, 21.413], [8.345, 3.536, 19.418], [10.058, 3.162, 17.594], [8.345, 10.178, 23.178], [3.099, 9.92, 19.101], [8.348, 1.049, 21.702], [3.097, 8.885, 22.801], [-0.389, 9.845, 19.124], [1.347, 7.739, 23.231], [8.355, 0.781, 19.569], [8.345, 8.76, 19.287], [6.599, 10.135, 21.217], [3.096, 7.411, 21.416], [4.793, 8.732, 19.419], [9.986, 0.6, 17.54], [6.503, 8.426, 17.61], [4.82, 2.022, 17.747], [-0.404, 2.169, 21.41], [1.388, 2.021, 17.718], [3.108, 3.204, 17.361], [6.598, 7.412, 21.414], [8.344, 4.927, 23.174], [1.38, 7.301, 18.058], [1.311, 0.78, 19.46], [3.089, 8.49, 17.518], [4.847, 2.485, 23.227], [3.093, 4.884, 21.221], [-0.4, 4.603, 19.084], [4.884, 0.78, 19.477], [6.594, 4.886, 21.219], [3.096, 2.162, 21.414], [4.845, 4.926, 23.177], [3.095, 3.633, 22.804], [8.348, 2.486, 23.23], [1.344, 1.051, 21.699], [6.51, 5.967, 17.567], [4.847, 7.736, 23.228], [6.597, 3.633, 22.802], [1.347, 4.928, 23.184], [8.375, 7.528, 15.652], [8.534, 3.768, 13.749], [5.206, 1.567, 15.715], [6.639, 3.171, 17.582], [6.351, 5.596, 15.096], [9.953, 0.764, 15.744], [3.11, 2.796, 14.601], [2.192, 10.306, 12.01], [8.351, 1.621, 15.766], [6.771, 0.763, 15.765], [-0.02, 6.022, 15.113], [3.705, 9.584, 15.204], [7.004, 9.754, 14.949], [9.673, 9.777, 14.883]]}, "run_times": ["melt and quench of 2 cells with the learned potential PET-MAD, 64 runs (158 atoms): 2,006 to 5,754 s each on 4 vCPUs (AMD EPYC, Intel Xeon).", "r²SCAN relaxation, 123 runs (158 atoms): 98 to 1,261 s each on 16 vCPUs (AMD EPYC, Intel Xeon).", "HSE06 single point, 4 runs (158 atoms): 378 to 661 s each on 16 vCPUs (AMD EPYC, Intel Xeon)."]}